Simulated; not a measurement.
{"formula": "CsBiCr2O8", "space_group": "P-3", "property": "effective masses", "method": {"name": "r²SCAN without spin–orbit coupling or phonons, as the bare bands' conductivity masses, averaged over each edge's carriers at 300 K", "program": "The DFT code and BoltzTraP2 26.3.1"}, "notes": ["A carrier's mass is the harmonic mean over directions.", "The distance to the next band is the least at one k-point, among the states within 0.1 eV of the edge.", "A density-of-states mass gives the effective density of states at 300 K, and can lie under the conductivity mass where a band isn't parabolic.", "Spin–orbit coupling on its heavy atoms can change the masses markedly.", "The remaining notes are on the crystal's structure and ground state.", "With spin–orbit coupling a gap in r²SCAN is usually too narrow, so it needn't be nearer the real one than the gap without."], "caution": "Some of these results are doubtful; see the notes after them.", "structure": {"cell": {"a": 5.501, "c": 8.596}, "sites": [["Cs", "1a", 0, 0, 0], ["Bi", "1b", 0, 0, 0.5], ["Cr", "2d", "1/3", "2/3", 0.2702], ["O", "2d", "1/3", "2/3", 0.0842], ["O", "6g", 0.0758, 0.3601, 0.3324]], "relaxed_in": "r²SCAN", "starting_structure": "a calculated one from the Alexandria database"}, "values": {"electron_mass_mₑ": 2.9, "electron_masses_by_direction_mₑ": {"in the ab plane": 2.0, "along c": 26}, "electron_density_of_states_mass_mₑ": 7.5, "effective_density_of_conduction_states_at_300_K_per_cm3": 5.2e+20, "conduction_bottom_at": "M", "distance_to_the_next_conduction_band_eV": 0.1, "hole_mass_mₑ": 6.5, "hole_masses_by_direction_mₑ": {"in the ab plane": 5.6, "along c": 9.4}, "hole_density_of_states_mass_mₑ": 5.1, "effective_density_of_valence_states_at_300_K_per_cm3": 2.9e+20, "valence_top_at": "Γ", "distance_to_the_next_valence_band_eV": 0.63}, "ground_state": {"method": "r²SCAN", "program": "dft", "energy_above_hull_meV_per_atom": 0, "magnetic_order": "none"}, "notes_on_the_results": {"notes": ["The remaining notes are on the crystal's structure and ground state.", "Without spin–orbit coupling, a wide gap in r²SCAN of an oxide of Bi is typically within about 10% of the measured edge of absorption."], "on_the_method": {"known_error": "We have no test on bands as narrow as its holes', whose masses depend strongly on the functional, and whose real carriers often hop as small polarons."}}, "run_times": {"this_property": ["r²SCAN single point with band energies (12 atoms, 48 k-points, bands at 52 k-points): 12 s on 4 vCPUs (AMD EPYC).", "r²SCAN single point with band energies, 4 runs (12 atoms, 48 k-points): from 8 s (bands at 294 k-points) to 15 s (bands at 320 k-points) on 16 vCPUs (AMD EPYC), summing to 44 s.", "BoltzTraP2, band interpolation and Boltzmann transport (12 atoms, 5 bands, 569 irreducible k-points): 6 s on 4 vCPUs (Intel Xeon).", "Together these used 13 vCPU-minutes."]}}